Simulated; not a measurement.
{"material": "amorphous Sb₄₇S₃₇Te₁₆", "family": "selector and phase-change alloys", "design": {"base": "Sb", "second": "S", "second_percent": 37, "third": "Te", "third_percent": 16, "fourth": null, "fourth_percent": 0}, "nominal_atomic_percent": {"S": 37.0, "Sb": 47.0, "Te": 16.0}, "method": "One cell of this glass, which learned potentials quenched from the melt and DFT then relaxed. One cell's values scatter about the glass's. The melts were cooled under a load, which was chosen to bring six trial glasses near their measured densities. So fast a quench leaves more disorder than a real glass has, and the composition may really crystallise or unmix. VASP then calculated the cells in r²SCAN+rVV10 at one k-point, without spin. A cell counts as relaxed if no force is over 0.15 eV/Å. A learned potential proposes how the ions follow a strain or a field, and directions in which it slides are pinned. That can leave one cell's modulus a fifth too high. The moduli are Voigt's averages, an upper bound. Neighbours are counted within 0.4 Å of the sum of their covalent radii but not across four-membered rings, and their means are over the atoms. The mean bond length averages each kind of bond's median. The formation energy is from the elements' crystals and molecules, whose runs had their own cutoff and k-meshes, with no correction. The electrons' responses are plain r²SCAN's. The spectrum is of independent electrons on a finer mesh, with the empty bands raised by HSE06's shift. Tauc's line is fitted where α is 100,000 to 400,000 per cm. The index is at 1550 nm, from that spectrum alone. The index leaves out the defects' absorption, below the Tauc gap or under 0.25 eV in r²SCAN. A nearly gapless cell's index can be a fifth from the others'.", "check_against_measurements": {"summary": "Against measurements on chalcogenide films and glasses, this method's mean error, and its root-mean-square error in a change, were: density 3% low and 4% (32 cases, and 1 with no value); Young's modulus 14% low and 20% (32 cases); index 7% high and 11% (18 cases); dielectric constant κ 4% high and 24% (8 cases, and 2 with no value); Tauc gap 22% low and 29% (27 cases). Over amorphous materials of all sorts, they were 1% high and 2% for 50 bond lengths, and 1% high and 13% for 53 coordination numbers. Between like materials the Tauc gap did no better than predicting no change. There were too few cases to judge dielectric constant κ. No formation energy or thermal conductivity was compared.", "properties": {"density": {"bar": "met", "least_change_taken_as_resolved": "10%"}, "Young's modulus": {"bar": "missed, with an error in a change of 20%, against a bar of 13% and 44% for predicting no change", "least_change_taken_as_resolved": "22%"}, "refractive index": {"bar": "missed, with an error in a change of 11%, against a bar of 3.5% and 22% for predicting no change", "least_change_taken_as_resolved": "13%"}, "mean bond length": {"bar": "missed, with an error in a change of 2.7% among films, against a bar of 2% and 22% for predicting no change", "least_change_taken_as_resolved": "4%"}, "mean coordination number": {"bar": "missed, with an error in a change of 13% (15% among films), against a bar of 10% and 69% for predicting no change", "least_change_taken_as_resolved": "17%"}}, "failed": {"Tauc gap, between like materials": "an error in a change of 29%, against a bar of 9% and 24% for predicting no change"}}, "atoms_in_the_cell": {"S": 38, "Sb": 48, "Te": 16}, "density_g_per_cm3": 4.858, "youngs_modulus_gpa": 19.215, "mean_coordination": 2.569, "mean_bond_length_angstrom": 2.643, "formation_energy_ev_per_atom": -0.094, "refractive_index": 3.721, "tauc_gap_ev": 0.998, "bulk_modulus_gpa": 17.075, "shear_modulus_gpa": 7.32, "electronic_dielectric_constant": 12.976, "hse06_gap_between_levels_at_gamma_ev": 0.667, "failures": [], "structure_from_the_learned_potential": {"cubic_cell_side_angstrom": 14.418, "positions_angstrom": {"S": [[2.49, 7.009, 6.64], [9.383, 2.009, 0.139], [0.219, 3.314, 2.798], [7.275, 7.821, 5.595], [12.356, 4.026, 0.058], [11.434, 13.83, 1.381], [8.687, 1.842, 6.324], [8.049, 12.07, 8.412], [5.053, 8.59, 14.278], [7.161, 11.234, 0.63], [5.603, 14.41, 6.311], [9.433, 4.767, 8.266], [12.244, 11.097, 13.386], [14.087, 6.765, 1.516], [0.315, 6.597, 9.729], [5.912, 14.375, 9.878], [5.916, 1.937, 1.708], [6.226, 9.624, 3.266], [11.493, 13.175, 10.01], [8.557, 2.817, 11.017], [11.797, 10.125, 2.455], [2.479, 0.931, 1.917], [1.805, 9.597, 8.855], [5.1, 8.293, 8.453], [10.797, 7.623, 14.266], [1.914, 1.419, 8.585], [5.443, 4.424, 10.425], [0.321, 12.438, 7.376], [5.805, 4.811, 6.691], [5.03, 13.096, 2.988], [10.975, 2.242, 3.435], [11.435, 2.148, 8.959], [3.386, 11.234, 5.621], [11.704, 14.031, 6.317], [10.973, 5.989, 11.214], [3.499, 7.359, 11.547], [8.86, 8.386, 9.647], [1.18, 12.537, 14.384]], "Sb": [[3.28, 3.131, 7.345], [4.298, 1.596, 4.996], [14.321, 10.746, 5.601], [7.037, 7.096, 1.12], [5.717, 8.107, 10.805], [13.647, 4.43, 9.042], [11.851, 12.041, 4.776], [5.58, 12.05, 9.13], [1.818, 11.951, 3.764], [10.32, 9.972, 10.868], [6.969, 6.761, 7.765], [3.639, 5.012, 0.858], [4.952, 10.672, 1.387], [10.643, 11.566, 0.822], [9.946, 4.385, 14.158], [6.877, 13.719, 1.406], [11.273, 14.152, 12.276], [8.629, 8.445, 13.459], [11.017, 2.504, 11.379], [8.577, 1.706, 3.859], [12.055, 8.056, 12.193], [9.924, 10.268, 6.011], [0.157, 11.129, 9.875], [2.772, 7.66, 0.061], [9.685, 9.109, 3.414], [12.747, 4.831, 2.35], [3.159, 5.467, 9.971], [1.731, 5.343, 4.997], [2.973, 11.438, 13.027], [2.775, 13.022, 7.24], [8.415, 6.508, 11.236], [13.122, 0.36, 9.067], [2.443, 1.525, 11.018], [0.386, 7.953, 7.654], [0.299, 1.576, 1.021], [10.106, 3.856, 6.035], [0.208, 7.556, 3.779], [4.885, 8.239, 4.779], [6.249, 12.298, 5.005], [5.924, 3.039, 8.476], [7.505, 1.795, 12.984], [13.543, 13.82, 2.649], [8.364, 14.266, 9.391], [11.376, 6.218, 8.705], [14.294, 10.475, 0.199], [7.843, 4.544, 4.34], [4.04, 1.783, 0.234], [12.794, 1.251, 4.838]], "Te": [[2.44, 8.97, 2.75], [11.204, 7.782, 5.373], [12.246, 9.739, 8.746], [13.529, 4.88, 6.238], [8.759, 12.957, 3.864], [1.77, 0.261, 5.129], [8.489, 13.519, 12.239], [6.102, 5.087, 13.802], [4.696, 5.629, 3.453], [4.917, 13.726, 13.592], [0.859, 9.394, 12.196], [2.749, 12.751, 10.535], [9.427, 5.685, 2.262], [14.172, 0.961, 11.733], [6.083, 10.763, 11.603], [1.756, 4.188, 12.019]]}}, "structure_relaxed_by_dft": {"cubic_cell_side_angstrom": 14.6, "positions_angstrom": {"S": [[2.506, 7.051, 6.71], [9.468, 2.011, 0.18], [0.206, 3.154, 2.913], [7.138, 8.215, 5.53], [12.467, 3.873, 0.171], [11.443, 14.029, 1.505], [8.563, 1.915, 6.399], [8.246, 12.178, 8.602], [5.107, 8.507, 14.41], [7.12, 11.308, 0.498], [5.551, 14.507, 6.33], [9.614, 4.73, 8.45], [12.342, 11.276, 13.72], [14.337, 6.52, 1.49], [0.354, 6.701, 9.774], [6.048, 14.484, 9.942], [5.957, 1.84, 1.665], [6.125, 9.757, 3.151], [11.838, 13.391, 10.218], [8.748, 2.838, 11.199], [11.678, 10.275, 2.564], [2.485, 0.795, 1.926], [1.838, 9.685, 8.813], [5.433, 8.523, 8.535], [11.021, 7.623, 14.408], [2.097, 1.542, 8.727], [5.452, 4.609, 10.7], [0.278, 12.652, 7.495], [5.946, 5.115, 6.932], [4.972, 13.19, 2.838], [11.046, 2.19, 3.543], [11.623, 2.187, 9.174], [3.216, 11.382, 5.55], [11.767, 14.216, 6.443], [11.118, 6.027, 11.331], [3.523, 7.731, 11.422], [9.174, 8.552, 9.868], [1.222, 12.765, 14.417]], "Sb": [[3.437, 3.252, 7.499], [4.37, 1.721, 5.17], [14.266, 10.867, 5.772], [7.131, 7.26, 1.179], [5.844, 8.242, 10.922], [13.868, 4.526, 9.13], [11.83, 12.218, 4.928], [5.707, 12.142, 9.201], [1.489, 11.855, 3.844], [10.726, 10.083, 11.082], [7.263, 7.087, 7.674], [3.953, 4.902, 1.162], [4.911, 10.729, 1.216], [10.664, 11.779, 0.896], [10.064, 4.391, 14.462], [6.845, 13.869, 1.325], [11.511, 14.353, 12.468], [8.849, 8.53, 13.695], [11.205, 2.54, 11.58], [8.546, 1.935, 3.921], [12.345, 7.989, 12.366], [10.018, 10.349, 6.263], [0.29, 11.294, 9.813], [2.891, 7.304, 14.561], [9.575, 9.29, 3.627], [12.92, 4.695, 2.431], [3.214, 5.67, 10.062], [1.743, 5.359, 5.08], [2.967, 11.608, 13.046], [2.777, 13.256, 7.165], [8.581, 6.687, 11.389], [13.396, 0.47, 9.239], [2.521, 1.738, 11.178], [0.383, 8.042, 7.655], [0.269, 1.432, 1.117], [10.341, 3.635, 6.284], [0.288, 7.536, 3.662], [4.71, 8.476, 4.69], [6.204, 12.479, 4.881], [6.081, 3.356, 8.7], [7.654, 1.78, 13.12], [13.605, 13.845, 2.692], [8.488, 14.382, 9.524], [11.504, 6.251, 8.823], [14.464, 10.77, 0.302], [8.31, 4.802, 4.547], [4.003, 1.752, 0.249], [12.885, 1.178, 4.901]], "Te": [[2.381, 8.928, 2.409], [11.265, 7.937, 5.44], [12.419, 9.953, 8.808], [13.718, 4.924, 6.29], [8.685, 13.229, 3.781], [1.819, 0.452, 5.219], [8.715, 13.693, 12.435], [6.334, 5.087, 14.191], [4.904, 5.739, 3.649], [4.911, 13.909, 13.667], [0.848, 9.504, 12.579], [2.843, 12.915, 10.524], [9.68, 5.877, 2.314], [14.466, 1.011, 11.886], [6.191, 10.921, 11.717], [1.751, 4.365, 12.076]]}}, "run_times": ["melt and quench on a learned NEP in LAMMPS, and an anneal on PET-MAD-S 1.6, 6 runs (98 to 102 atoms): 748 to 1,058 s each on 4 vCPUs (AMD EPYC, Intel Xeon).", "r²SCAN+rVV10 relaxation in VASP, 6 runs (98 to 102 atoms): 539 to 2,358 s each on 16 vCPUs (AMD EPYC, Intel Xeon).", "r²SCAN response to a field in VASP, with no result: 7,113 s on 16 vCPUs (AMD EPYC).", "r²SCAN+rVV10 elastic constants in VASP, 6 runs (98 to 102 atoms): 625 to 1,442 s each on 16 vCPUs (AMD EPYC, Intel Xeon).", "HSE06 levels in VASP, 4 runs (98 to 102 atoms): 174 to 241 s each on 16 vCPUs (AMD EPYC, Intel Xeon).", "r²SCAN optical spectrum in VASP, 4 runs (98 to 102 atoms): 667 to 800 s each on 16 vCPUs (AMD EPYC, Intel Xeon).", "r²SCAN response to a field in VASP, 3 runs (98 to 102 atoms): 2,632 to 14,976 s each on 16 vCPUs (AMD EPYC, Intel Xeon).", "r²SCAN+rVV10 force constants in VASP (102 atoms): 779 s on 16 vCPUs (AMD EPYC)."]}